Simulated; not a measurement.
{"fragment": "SiHF", "formula": "SiHF", "face": "NbSi₂(10-12)", "about": "Part of a network of reactions for the thermal atomic layer deposition of NbSi2 on itself. The slab was cut from the crystal at rev-vdW-DF2's lattice (a = 4.810, c = 6.607 Å), and is 7.6 Å thick, with its lowest 52% of atoms held and Si outermost. In rev-vdW-DF2 it had the lowest surface energy, by only 1 to 3%, of 24 endings of 6 low-index faces that aren't polar, each in its smallest cell, at chemical potentials midway between those of the film's equilibria with its two neighbouring solids. In rev-vdW-DF2's tests of this slab with Cl, CO and an adatom, a finer k-mesh than the energies' moved an energy of adsorption by up to 0.006 eV (0.5%), a wider cell (where the site was the same) by 0.01 eV (1.0%), and more held layers by 0.03 eV (2.5%), where the percentages are of those energies' mean size.", "method": "Plane-wave PAW DFT. rev-vdW-DF2 made the structures and vibrations, from starts that learned potentials proposed, and r²SCAN+rVV10, optB88-vdW and RPBE are single points on those structures. optB88-vdW is close kin to rev-vdW-DF2, so their agreement shows little, and RPBE has no dispersion, so it binds large fragments too weakly. A star marks what is adsorbed. Each fragment is alone in its cell on a clean face, where a film that grows is crowded and rough. Energies are electronic, with no zero-point energy unless they say so. The slab is Nb27Si60, with its lowest 45 atoms held, in a cell of 1.53 nm² by 22.5 Å, with a dipole correction. Its k-mesh is 2×2 shifted for structures and 3×3 shifted for energies, which are extrapolated from a Gaussian smearing of 0.2 eV. Each energy had a search for lower electronic states. rev-vdW-DF2's also tested for a magnet, and the other methods have spin only where it found one. Free molecules and solids were relaxed in rev-vdW-DF2 too, in cells and meshes of their own, and each method has one cutoff for them and the slab. Atoms count as bonded within 1.22 times the sum of their covalent radii plus 0.1 Å, and hollows of different stacking aren't told apart. Wavenumbers are with the slab held still, so by the reduced mass the stretch of a bond to one of its atoms is too low, by up to about half where that atom is much the lighter.", "search": "The learned potential PET-MAD relaxed 40 starts, which were made by docking it at random sites. It then tried 16 changes to the lowest. Another learned potential relaxed 48 more starts. DFT relaxed 6 of the proposed structures.", "known_errors": ["Against 9 binding energies of H, O and small molecules on Ru, Rh and Ir, derived from measurements, the mean absolute error was 0.33 eV (29% of the mean size) in rev-vdW-DF2, 0.49 (43%) in r²SCAN+rVV10, 0.33 (29%) in optB88-vdW and 0.29 (25%) in RPBE. In rev-vdW-DF2, all of them were too strong. RPBE's error is mostly that of NH₃ and two alkanes, which it binds too weakly or not at all. In rev-vdW-DF2, 7 differences between them of over 0.2 eV (0.61 on average) were 25% off, and 100% had the right sign. So rev-vdW-DF2 missed our pass mark (0.2 eV and 25%, with differences under 50% off and 85% right in sign). Trends between faces are barely tested. No measured case had a halogen, a precursor or a large ligand, or was on Mo or a compound.", "A random 75 early fragments were searched again, about three times as hard and from another seed. In rev-vdW-DF2 that found a state over 0.1 eV lower (3% of a mean formation energy) in 6 of them, by at most 0.8 eV. The larger ones among them had had about 50 to 65 starts on PET-MAD, where later ones have 112."], "first_starts_that_became_something_else_on_PET-MAD": {"SiH* + F*": 3}, "formation_energy_eV": {"reaction": "HF(g) + SiH4(g) → SiHF* + 2 H2(g)", "rev-vdW-DF2": -1.98, "r²SCAN+rVV10": -2.01, "optB88-vdW": -1.94, "RPBE": -1.34, "range": "0.67 eV, 37% of their mean size (0.07 eV without RPBE)", "signs": "agree"}, "in_rev-vdW-DF2": {"bonded": "Si to 2 Nb and 1 Si; H to 1 Nb", "bonds_to_the_slab_Å": {"Si2–Si(s)": [2.45], "Si2–Nb(s)": [2.57, 2.58], "H3–Nb(s)": [1.98]}, "own_bonds_Å": {"F1–Si2": 1.61, "Si2–H3": 1.62}, "bader_charge_e": -0.35, "bader_charges_e": {"F1": -0.86, "Si2": 1.11, "H3": -0.6}, "work_function_eV": {"clean": 4.98, "with_it": 5.06}, "d_band_centre_of_the_bonded_atoms_when_clean_eV": 0.6, "largest_move_of_a_slab_atom_Å": 1.15, "wavenumbers_cm-1": "97 120 176 224 275 519 838 1210 1470", "poses_and_their_eV_above_it_on_the_structures_mesh": [["Si to 2 Nb and 1 Si; H to 1 Nb", 0.0], ["Si to 2 Nb and 2 Si; H to 1 Nb", 0.05], ["Si to 2 Nb and 2 Si; H to 1 Nb", 0.1], ["Si to 2 Nb and 2 Si; H to 1 Nb", 0.13], ["Si to 1 Nb and 1 Si", 0.48], ["F to 1 Nb; Si to 2 Nb and 2 Si", 0.49]], "structure_Å": "F1 0.00 0.00 2.11; Si2 0.04 -0.48 0.57; H3 1.24 -1.56 0.56; Nb(s) -1.23 0.30 -1.54; Nb(s) 1.90 -0.84 -1.16; Si(s) -1.64 -2.16 -0.05"}, "notes_on_the_results": {"doubts": ["It moves an atom of the slab by 1.15 Å, so it doesn't simply lie on the face as that was cut."]}, "run_times": ["a search for a fragment's poses with the learned potential PET-MAD (90 atoms): 134 s on 16 vCPUs (AMD EPYC).", "relaxations with a learned potential, and not DFT (90 atoms): 6 s on one shared H100.", "rev-vdW-DF2 relaxation of a slab, 7 runs (87 to 90 atoms): 33 to 100 s each on 16 vCPUs (AMD EPYC).", "rev-vdW-DF2 single point on a slab, with a search for lower electronic states, 4 runs (87 to 90 atoms): 16 to 178 s each on 16 vCPUs (AMD EPYC).", "r²SCAN+rVV10 single point on a slab, with a search for lower electronic states, 2 runs (87 to 90 atoms): 126 to 134 s each on 16 vCPUs (AMD EPYC).", "optB88-vdW single point on a slab, with a search for lower electronic states, 2 runs (87 to 90 atoms): 36 s each on 16 vCPUs (AMD EPYC).", "RPBE single point on a slab, with a search for lower electronic states, 2 runs (87 to 90 atoms): 27 to 31 s each on 16 vCPUs (AMD EPYC).", "rev-vdW-DF2 force constants of an adsorbate by finite differences in the DFT code (90 atoms): 156 s on 16 vCPUs (AMD EPYC)."]}